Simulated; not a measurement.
{"film": "amorphous In–Ga–Zn oxide (In:Ga:Zn = 2:1:2)", "defect": "an oxygen vacancy", "method": "Plane-wave PAW DFT in VASP 6.6.1, with the potentials In_d, Ga_d_GW, Zn, O and H, at 450 eV, in a periodic amorphous cell of about 72 metal atoms, made self-consistent at the one k-point (¼, ¼, ¼). Each run begins with a rough one in PBEsol, which in a charged cell gives a BRMIX warning, as it starts from neutral atoms. Every run is a single point at a structure that r²SCAN relaxed in our DFT code, in a cell that a learned potential had quenched. A defect's structure is a minimum from a search about one site. It needn't be the lowest there, nor its charge the stable one. The cell has one defect for about 100 O, and a uniform background cancels any charge. Its O are matched to the perfect film's by the least movement, which also names any vacant site, and a distance from the defect is from the nearest of that site and its H. r²SCAN and LAK are meta-GGAs, and HSE06 is a screened hybrid. A shift is a core electron's binding energy, as XPS sees it, less its element's mean in the perfect cell. An initial-state shift has no hole, and is that of the depth of r²SCAN's 1s level, for the metals too. A shift with the hole comes from the cost in total energy of taking an electron from one atom's O 1s, In 3d, Ga 2p or Zn 2p shell and out of the cell, while the valence electrons relax, without spin, and the atoms and the other core electrons are held. That cost less the 1s level's depth is set against its mean over eight O, or two atoms of that metal, drawn at random from the perfect cell, and the difference is added to the initial-state shift. A defect's cell is aligned with the perfect one on the levels of the half of the atoms that lie furthest from the defect. The atoms described are any hydroxyl's O, the nearest metal to any H on metal and, where electrons are trapped, the nearby metal or pair of metals whose spheres gain most s electrons in r²SCAN. Beside an H, those must also match the metals that hold the electrons in our DFT code. If that leaves no O or no metal, the most changed one is added, which is that within 4 Å whose 1s level the defect moves most, up or down. In, Ga and Zn count as bonded to O within 2.65, 2.35 and 2.5 Å, and to H within 2.45, 2.2 and 2.25, and H to O within 1.3.", "film's_making": "The film is modelled by 7 cubic, periodic and stoichiometric cells of 161 atoms, with no surface and no hydrogen of their own. A learned potential cooled each from a melt, at 10 K/ps from 1,900 to 700 K, at no pressure. 1 more of this film's cells was dropped for beginning to crystallise. r²SCAN relaxed the cells to zero pressure, though a cube keeps a shear stress of about 1 GPa, and aged them: it put a vacancy (neutral, and +2) or a proton at each O, or a hydride beside each metal atom, relaxed, undid that and relaxed again, and kept any form that was over 0.04 eV lower with no O–O or metal–metal bond. A wider search can still find lower ones. A sputtered or ALD film isn't made so, and its structure may differ.", "known_errors": "An initial-state shift can have the wrong sign beside a defect: in our first 450 or so defects, r²SCAN's hole added 0.4 to 1.0 eV at a hydroxyl, and took 0.3 to 1.0 eV from a metal with trapped electrons, 0.2 ± 0.1 from a hydride's metal and 0.1 ± 0.2 from an O beside a vacancy. Beside a charged defect that was alone, with no free carriers, the shifts would be roughly 0.2 eV higher for each positive charge and lower for each negative one, which can be 100% of them, and that isn't added. The few drawn atoms leave the zero of the shifts with a hole unsure by about 0.04 eV, or 8% of a shift of 0.5 eV. In five defects' cells, a cutoff of 600 eV or four k-points moved r²SCAN's shifts by at most 0.01 eV, or 2% of their mean size. Between gases, such shifts were within about 5% of those of PySCF with all electrons, though each metal had only two or three gases. No larger cell was tried, and no second code has repeated a film.", "lab_check": "Against hydroxyls' measured O 1s shifts in eight crystalline hydroxides and oxyhydroxides, r²SCAN's were 14% (0.16 eV) off on average, mostly too small, which passes our bar of 25%. LAK's and HSE06's were 12% off. In amorphous InGaZnO₄, ZnGa₂O₄ and ZnAl₂O₄, seven separations of O 1s from a metal's line, less the same in that metal's own oxide, were 92% (0.23 eV) off in r²SCAN, which misses that bar, though the sources themselves scatter by 0.1 to 0.3 eV. The shifts of metal–metal bonds in GaSe and InSe had the right sign and were 33% too small, but are too few for a test. No shift at a vacancy or a hydride was checked.", "series": "XPS shifts: oxygen vacancies in amorphous In–Ga–Zn oxide (In:Ga:Zn = 2:1:2)", "cell": {"name": "cell 1, site 81", "atoms_with_no_defect": "In28 Ga14 Zn28 O91", "side_Å": 12.74, "film's_density_g/cm³": 6.03}, "charge": "0", "metals_about_the_vacant_site_in_the_perfect_film": "InGaZn2", "atoms_within_4_Å_of_the_defect_or_described_below,_by_their_numbers_in_this_cell,_xyz_in_Å": "the vacant site: 0.00 0.00 0.00; Zn 69: 0.35 -1.12 -1.07; Ga 28: -1.69 0.29 0.39; Zn 48: 0.72 1.35 -0.92; O 87: -1.12 -0.14 2.35; O 148: -2.32 1.05 -1.26; O 152: 1.22 -2.62 -0.08; In 15: 0.97 -0.38 2.74; O 103: 1.33 1.66 2.11; O 125: 2.61 -0.55 1.44; O 96: -1.12 -2.05 -1.95; O 156: -2.05 2.00 1.21; O 111: -2.84 -1.21 0.51; O 147: 1.79 -0.64 -2.52; O 107: 2.64 1.73 -0.57; O 88: 0.09 3.24 -0.42; O 113: -0.29 2.01 -2.69; Zn 67: -1.55 0.43 -2.97; In 1: -0.27 3.15 1.62; Ga 35: 2.89 -2.12 0.44; Ga 33: 3.16 1.35 1.21; Zn 43: -1.54 2.99 -1.51; In 22: -2.39 -3.02 -0.45", "about_this_form": ["In r²SCAN this form's highest filled level lies 0.3 to 0.7 eV under the conduction edge. "], "atoms": [{"line": "O 1s of atom 147", "is": "the most changed O within 4 Å", "neighbours_(and_how_many_O_each_metal_has)": "Ga at 1.85 Å (4 O), Ga at 1.87 Å (4 O), Zn at 2.09 Å (3 O)", "from_the_defect_Å": 3.16, "in_the_perfect_film": "Ga at 1.88 Å (4 O), Ga at 1.89 Å (4 O), Zn at 1.99 Å (4 O)", "moved_from_there_Å": 0.05, "initial-state_shift_in_r²SCAN_eV": 0.1, "of_which_the_change_from_the_perfect_film_eV": -0.31, "shift_with_the_hole_eV": {"r²SCAN": 0.11, "LAK": 0.13, "HSE06": 0.11}}, {"line": "Zn 2p of atom 48", "is": "a metal with a share of the trapped electrons", "neighbours": "O at 1.99, 2.06 and 2.14 Å; nearest metal Zn at 2.50 Å", "from_the_defect_Å": 1.78, "in_the_perfect_film": "O at 1.92, 1.98, 2.04 and 2.05 Å; nearest metal Zn at 2.88 Å", "moved_from_there_Å": 0.22, "s_electrons_gained_in_r²SCAN": 0.07, "initial-state_shift_in_r²SCAN_eV": 0.74, "of_which_the_change_from_the_perfect_film_eV": 0.55, "shift_with_the_hole_eV": {"r²SCAN": 0.06, "LAK": 0.04, "HSE06": 0.0}}, {"line": "Zn 2p of atom 69", "is": "a metal with a share of the trapped electrons", "neighbours": "O at 1.95, 2.00 and 2.09 Å; nearest metal Zn at 2.50 Å", "from_the_defect_Å": 1.59, "in_the_perfect_film": "O at 1.91, 1.96, 1.99 and 1.99 Å; nearest metal Zn at 2.94 Å", "moved_from_there_Å": 0.4, "s_electrons_gained_in_r²SCAN": 0.06, "initial-state_shift_in_r²SCAN_eV": 0.59, "of_which_the_change_from_the_perfect_film_eV": 0.56, "shift_with_the_hole_eV": {"r²SCAN": -0.2, "LAK": -0.26, "HSE06": -0.26}}], "other_atoms_within_4_Å": {"columns": "the atom (and its neighbours), its distance from the defect in Å, its initial-state shift in r²SCAN, and the change in that from the perfect film, in eV", "rows": ["Ga 28 (4 O, was 5 O) 1.76 0.03 0.28", "O 87 (In2GaZn) 2.60 0.04 0.09", "O 148 (GaZn3) 2.84 -0.53 -0.09", "O 152 (InGaZn) 2.89 0.18 -0.23", "In 15 (5 O) 2.93 0.32 0.11", "O 103 (In2Ga2) 2.99 0.17 0.09", "O 125 (InGa2, was In2Ga2) 3.04 0.09 0.18", "O 96 (In2Zn) 3.04 -0.30 -0.30", "O 156 (In3Ga) 3.11 -0.30 -0.15", "O 111 (InGaZn) 3.13 -0.16 -0.07", "O 107 (Ga2Zn) 3.21 0.28 0.04", "O 88 (InZn3) 3.27 0.13 -0.04", "O 113 (GaZn3) 3.37 0.07 -0.17", "Zn 67 (4 O) 3.38 -0.18 -0.12", "In 1 (6 O) 3.56 -0.24 -0.21", "Ga 35 (4 O) 3.61 0.12 0.00", "Ga 33 (5 O) 3.64 0.29 0.04", "Zn 43 (4 O) 3.69 0.17 -0.13", "In 22 (5 O) 3.88 0.00 -0.20"]}, "initial-state_shifts_in_r²SCAN_of_the_cell's_90_O": {"mean_change_from_the_perfect_film_of_the_12_within_4_Å_eV": -0.08, "greatest_eV": {"here": 1.09, "at_the_same_sites_in_the_perfect_film": 1.14}, "number_over_+0.8_eV": {"here": 1, "at_the_same_sites_in_the_perfect_film": 1}}, "mean_seconds_for_one_hole_on_16_vCPUs,_with_the_last_two_starting_from_r²SCAN's_orbitals": {"the start in PBEsol": 235, "r²SCAN": 435, "LAK": 584, "HSE06": 2701}, "run_times": ["r²SCAN ground state, with core levels and field gradients, in VASP, 2 runs (160 to 161 atoms): 555 to 644 s each on 16 vCPUs (Intel Xeon).", "single points with a core hole in r²SCAN, then LAK, then HSE06, in VASP, 3 runs (160 atoms): 3,584 to 4,348 s each on 16 vCPUs (AMD EPYC).", "LAK ground state, with core levels and field gradients, in VASP (160 atoms): 620 s on 16 vCPUs (AMD EPYC).", "HSE06 ground state, with core levels and field gradients, in VASP (160 atoms): 3,338 s on 16 vCPUs (AMD EPYC)."]}